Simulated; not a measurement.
{"formula": "CaPd2Pt3", "space_group": "P6/mmm", "property": "orbital make-up of the electronic states", "method": {"name": "r²SCAN, with Löwdin's projections of the states", "program": "our DFT code", "known_error": "In our tests on 61 crystals, our DFT code and VASP agreed within 0.05 eV on a centre and 1 point on a share nine times in ten, but another choice of orbitals often changes a share by 10 to 60% of itself, and typically moves a centre by 0.1 eV, or by 0.3 for an early metal's d and 0.7 for a metal's p."}, "notes": ["Our DFT code projects the states on free atoms' orbitals, made orthogonal by Löwdin's method, and our own script averages over energy, so counts and shares are approximate.", "A shell's centre is the mean energy of the middle 80% of its filled states, over all its element's atoms, and its marks are the means around their 10% and 90% points. Its count includes its share of the bonds, so a formally empty shell has one too.", "Energies are from the Fermi level, and states are counted down to −12 eV. A shell may have gaps between its marks, so its centre is a mean and needn't be a level. Weight in a distant band can pull a mark far out, and the centre too.", "Densities of states are of both spins, and are converged to about 5%, except beside narrow peaks and in dips. Those at the Fermi level are averaged over about 0.1 eV, so beside a steep edge they take in its tail.", "The rest of the states lies in shells that aren't named, such as most elements' outer s, or in no orbital, as between the atoms. Most metals' empty p shells aren't projected on, so their neighbours' counts and shares take in part of that weight.", "The empty d shell of Ca is projected on for the shares, and not for the counts.", "The d shell of Ca is wide enough to take in part of the neighbours' states, so its weight at the Fermi level can be too high.", "These states are calculated without spin–orbit coupling, which would split Pt 5d."], "structure": {"cell": {"a": 5.313, "c": 4.416}, "sites": [["Ca", "1a", 0, 0, 0], ["Pd", "2c", "1/3", "2/3", 0], ["Pt", "3g", 0.5, 0, 0.5]], "relaxed_in": "r²SCAN", "starting_structure": "a calculated one from the Alexandria database"}, "values": {"filled_shells": {"Pd 4d": {"electrons_per_atom": 9.4, "centre_eV": -2.78, "lower_mark_eV": -5.0, "upper_mark_eV": -1.0}, "Pt 5d": {"electrons_per_atom": 9.0, "centre_eV": -3.18, "lower_mark_eV": -5.4, "upper_mark_eV": -0.9}}, "states_at_the_fermi_level_per_eV_per_atom": 0.58, "mean_states_per_eV_per_atom_in_ranges_from_the_fermi_level": {"−1.5 to 0 eV": 1.27, "−0.3 to 0 eV": 0.62, "0 to 0.3 eV": 0.69, "0 to 1.5 eV": 0.42}, "shares_at_the_fermi_level_percent": {"Pt 5d": 57, "Pd 4d": 30, "Ca 3d": 2, "the rest": 11}, "states_at_the_fermi_level_per_eV_per_atom_of_its_element": {"Ca 3d": 0.081, "Pd 4d": 0.51, "Pt 5d": 0.65}}, "ground_state": {"method": "r²SCAN", "program": "our DFT code", "energy_above_hull_meV_per_atom": 11, "magnetic_order": "none"}, "notes_on_the_results": {"notes": ["Within 1.5 eV of the Fermi level the density of states, per eV and atom and averaged over about 0.1 eV, is highest (2.59) at the lower end of that range. Within 1.5 eV of the Fermi level it is lowest (0.20) at +1.25 eV."]}, "run_times": {"this_property": ["Our DFT code, r²SCAN single point with density of states, 2 runs (6 atoms, 8×8×8 k-mesh, 2,940-point k-mesh for the density of states): 26 to 29 s each on 4 vCPUs (AMD EPYC).", "Of these, the runs added for the analysis of the shells (methods run: r²SCAN) used 1.7 vCPU-minutes.", "Of these, the runs added for the analysis of the Fermi level (methods run: r²SCAN) used 1.9 vCPU-minutes.", "A calculation may also rest on runs that weren't added for it."]}}